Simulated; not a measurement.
{"formula": "PSe", "space_group": "P2_1/c", "property": "electronic permittivity and Born charges", "method": {"name": "HSE06 perturbation theory, with the ions held, on the structure from r²SCAN+rVV10", "program": "dft", "known_error": "In our tests of HSE06 on 19 crystals without moments, the electronic permittivity was typically 2% from the measured one, and at worst 35% too low."}, "notes": ["The indices and the reflectance, at normal incidence, hold well below the gap and above the vibrations, and the polarisability is by Clausius and Mossotti's relation. A single permittivity is a mean over directions, and the single index and the reflectance follow from the mean electronic permittivity. The principal indices are listed lowest first, and the birefringence is their spread.", "Tensors have x along a and y in the plane of a and b, and a Born tensor is that of the atom at its site's listed position, with a row for each direction of the field. An element's sites are numbered in the structure's order.", "The structure's stability wasn't tested in HSE06.", "The remaining notes are on the crystal's structure and ground state.", "The gap in r²SCAN+rVV10 is typically 20 to 30% too narrow, by our tests."], "caution": "The crystal's structure or ground state is in some doubt; see the notes after the results.", "values": {"electronic_permittivity": 5.84, "refractive_index": 2.42, "principal_refractive_indices": [2.235, 2.255, 2.73], "birefringence": 0.495, "reflectance_below_the_gap": 0.172, "electronic_polarisability_Å3_per_formula_unit": 7.77, "electronic_permittivity_tensor": [[5.04, 0, -0.04], [0, 7.45, 0], [-0.04, 0, 5.04]], "born_charges_e": [{"site": "P1", "mean": 0.91, "tensor": [[0.32, 0.39, 0.22], [1.38, 2.14, -0.21], [0.03, -0.2, 0.28]]}, {"site": "P2", "mean": 0.87, "tensor": [[0.38, -0.19, -0.06], [-1.05, 1.87, -0.81], [-0.05, -0.5, 0.37]]}, {"site": "P3", "mean": 0.61, "tensor": [[0.47, -0.14, 0.1], [-0.27, 0.8, 0.29], [0.06, 0.08, 0.56]]}, {"site": "P4", "mean": 0.68, "tensor": [[0.44, 0, -0.06], [0, 1.09, -0.44], [0.04, -0.28, 0.51]]}, {"site": "Se1", "mean": -0.84, "tensor": [[-0.34, 0.09, 0.05], [0.16, -1.56, -0.34], [0.16, -0.08, -0.62]]}, {"site": "Se2", "mean": -0.74, "tensor": [[-0.41, 0.22, -0.08], [0.2, -1.43, 0.4], [-0.13, 0.08, -0.39]]}, {"site": "Se3", "mean": -0.97, "tensor": [[-0.7, -0.09, -0.13], [-0.17, -1.93, 0.6], [-0.05, -0.06, -0.28]]}, {"site": "Se4", "mean": -0.51, "tensor": [[-0.15, 0.02, -0.04], [-0.02, -0.97, -0.08], [-0.06, 0, -0.41]]}]}, "structure": {"cell": {"a": 11.145, "b": 7.328, "c": 11.443, "beta": 115.52}, "sites": [["P", "4e", 0.17, 0.1941, 0.2413], ["P", "4e", 0.1747, 0.6295, 0.3061], ["P", "4e", 0.2648, 0.0062, 0.1565], ["P", "4e", 0.3271, 0.6922, 0.9467], ["Se", "4e", 0.1059, 0.7141, 0.6149], ["Se", "4e", 0.1945, 0.0521, 0.428], ["Se", "4e", 0.3274, 0.0801, 0.8069], ["Se", "4e", 0.4393, 0.6078, 0.8308]], "relaxed_in": "r²SCAN+rVV10", "starting_structure": "a calculated one from the Materials Project"}, "ground_state": {"method": "r²SCAN+rVV10", "program": "dft", "energy_above_hull_meV_per_atom": 0, "magnetic_order": "none"}, "notes_on_the_results": {"notes": ["The remaining notes are on the crystal's structure and ground state.", "Learned potentials relaxed some other structures of this formula and put them higher, and DFT didn't calculate them, so one may still be lower."]}, "run_times": {"this_property": ["HSE06 single point (32 atoms, 9 k-points): 26 s on 16 vCPUs (AMD EPYC).", "HSE06 DFPT permittivity and Born charges with their ground state (32 atoms, 9 k-points, further k-points of its own for the field's response): 4.6 min on 32 vCPUs (Intel Xeon).", "Together these used 2.6 vCPU-hours."]}}